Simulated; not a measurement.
{"formula": "BiMnO3", "space_group": "C2/c", "property": "the optical frequencies, with the atoms that move in each", "method": {"name": "lattice dynamics at Γ, starting from the crystal as relaxed in PBE+U (U = 3.9 eV on Mn)", "program": "our DFT code", "run_in": "PBE+U", "as_run": ["Our DFT code calculated the vibrations at Γ by perturbation theory in PBE+U, for the relaxed crystal, in its magnetic order."], "in_general": "The harmonic frequencies at the zone centre of the primitive cell are calculated in the ground state's own method and magnetic order, for a metal or an insulator. They leave out the longitudinal shift, anharmonicity and the rest of the zone, so they can't show that a crystal is stable. Against 15 or more crystals' measurements, r²SCAN's and HSE06's highest frequency was typically 2 or 3% off, more if soft. Our DFT code gives the force constants, or VASP the forces on displaced atoms, from which our own scripts take them. The scripts impose the crystal's symmetry and the acoustic sum rule, and find the modes."}, "notes": ["Our DFT code calculated the vibrations at Γ by perturbation theory in PBE+U, for the relaxed crystal, in its magnetic order."], "structure": {"cell": {"a": 9.743, "b": 5.734, "c": 10.04, "beta": 111.34}, "sites": [["Bi", "8f", 0.1384, 0.2188, 0.622], ["Mn", "4c", 0.25, 0.25, 0], ["Mn", "4e", 0, 0.204, 0.25], ["O", "8f", 0.0992, 0.1686, 0.0787], ["O", "8f", 0.1452, 0.4223, 0.373], ["O", "8f", 0.15, 0.0491, 0.8331]], "relaxed_in": "PBE+U (U = 3.9 eV on Mn)", "starting_structure": "a calculated one from the Materials Project"}, "values": {"lowest_optical_vibration_at_Γ_in_cm⁻¹": 39, "highest_vibration_at_Γ_without_the_longitudinal_shift_in_cm⁻¹": 555}, "notes_on_the_results": {"notes": ["Optical vibrations at Γ in cm⁻¹, each with the element that has the largest share of its kinetic energy: 39 (79% Bi), 67 (93% Bi), 69 (80% Bi), 72 (85% Bi), 79 (60% O), 79 (80% Bi), 80 (91% Bi), 91 (79% Bi), 94 (95% Bi), 96 (58% O), 101 (96% Bi), 121 (73% O), 131 (42% Mn), 171 (73% Mn), 174 (54% O), 178 (58% O), 198 (72% Mn), 201 (61% Mn), 208 (57% O), 209 (63% O), 217 (47% Mn), 219 (55% Mn), 230 (86% O), 249 (48% Mn), 257 (87% O), 257 (53% O), 266 (62% O), 299 (63% O), 300 (69% O), 300 (52% O), 308 (89% O), 319 (92% O), 330 (70% O), 330 (90% O), 339 (73% O), 341 (91% O), 352 (86% O), 353 (61% O), 354 (86% O), 387 (94% O), 388 (88% O), 396 (99% O), 411 (95% O), 418 (99% O), 432 (98% O), 434 (84% O), 442 (77% O), 447 (72% O), 458 (83% O), 474 (84% O), 480 (97% O), 494 (89% O), 515 (92% O), 523 (86% O), 533 (100% O), 553 (89% O), 555 (86% O). In a polar crystal these are the transverse frequencies.", "Each element's frequency in cm⁻¹, if one of its atoms moved in every primitive cell, all in step, with the other atoms held, as a root mean square over sites and directions: Bi 110, Mn 279 and O 369. The root mean square of all the frequencies at Γ, with the three acoustic ones as zero, is 316 cm⁻¹."]}, "run_times": {"this_calculation": ["Our DFT code, PBE+U DFPT Γ-point phonons with their ground state (20 atoms, 160 k-points, spin-polarised): 42 min on 16 vCPUs (AMD EPYC).", "Our DFT code, PBE+U DFPT Γ-point phonons with their ground state (20 atoms, 605 k-points, spin-polarised): 2.3 h on 32 vCPUs (AMD EPYC).", "Together these used 85 vCPU-hours."]}}